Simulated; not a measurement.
{"formula": "Ba3In2(HPO3)6", "space_group": "R-3", "property": "band gap", "method": {"name": "HSE06, without phonons or spin–orbit coupling, but for the values that name the coupling", "program": "dft"}, "notes": ["Coordinates of k are in the reciprocal axes of the conventional cell."], "structure": {"cell": {"a": 16.013, "c": 13.426}, "sites": [["Ba", "18f", 0.0095, 0.2599, 0.9167], ["In", "3a", 0, 0, 0], ["In", "9e", 0.5, 0, 0], ["H", "18f", 0.0295, 0.8729, 0.576], ["H", "18f", 0.0362, 0.9377, 0.7707], ["P", "18f", 0.017, 0.1501, 0.1787], ["P", "18f", 0.0543, 0.8018, 0.5571], ["O", "18f", 0.014, 0.52, 0.2778], ["O", "18f", 0.0295, 0.2946, 0.402], ["O", "18f", 0.0506, 0.812, 0.8429], ["O", "18f", 0.0565, 0.1297, 0.0822], ["O", "18f", 0.056, 0.7923, 0.4437], ["O", "18f", 0.1059, 0.2098, 0.2436]], "relaxed_in": "r²SCAN", "starting_structure": "a measured one from the Crystallography Open Database"}, "values": {"band_gap_eV": 6.94, "gap_type": "indirect", "valence_top_at": "zone-boundary point k = (0, 1, 0.5)", "conduction_bottom_at": "Γ", "least_direct_gap_eV": 7.1, "least_direct_gap_at": "Γ", "band_gap_with_spin_orbit_eV": 6.94}, "ground_state": {"method": "r²SCAN", "program": "dft", "energy_above_hull_meV_per_atom": 0, "band_gap_eV": 5.83, "magnetic_order": "none"}, "notes_on_the_results": {"notes": ["Spin–orbit coupling doesn't change the gap in r²SCAN on this structure, and so is taken not to change HSE06's."], "on_the_method": {"known_error": "In our tests on 19 crystals other than halides to which it gave over 6 eV, HSE06 missed the measured gap, mostly an edge of absorption, by 0.65 eV on average, and was usually too narrow."}}, "run_times": {"this_property": ["HSE06 single point (70 atoms, 2×2×2 k-mesh): 24 s on 32 vCPUs (AMD EPYC).", "r²SCAN+SOC single point with band energies (70 atoms, 3×3×3 k-mesh, with a search for the band edges over many further k-points): 67 s on 16 vCPUs (AMD EPYC).", "Together these used 31 vCPU-minutes.", "Of these, the runs added for a study of the band edges with spin–orbit coupling (methods run: r²SCAN+SOC) used 18 vCPU-minutes.", "A calculation may also rest on runs that weren't added for it."]}}